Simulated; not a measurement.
{"material": "amorphous Ge₃₀S₅₀Te₂₀", "nominal_atomic_percent": {"Ge": 30.0, "S": 50.0, "Te": 20.0}, "how_its_cells_were_made": "A learned potential (a NEP) cooled 6 melts of about 100 atoms (starting temperature 1200 K) at 0.7 K/ps, under 0.3 GPa, and another, PET-MAD, annealed them. VASP, in r²SCAN+rVV10 without spin, then relaxed each glass's atoms and volume at 0 K. The melts were cooled under a load, which was chosen to bring six trial glasses near their measured densities. So fast a quench leaves more disorder than a real glass has, and the composition may really crystallise or unmix.", "cell": "Number 5 of 6. One cell's values scatter about the glass's.", "atoms_in_the_cell": {"Ge": 30, "S": 50, "Te": 20}, "structure": {"method": "A learned potential's quench, last relaxed in r²SCAN+rVV10 by our DFT code.", "cubic_cell_side_angstrom": 14.242, "positions_angstrom": {"Ge": [[3.76, 11.86, 10.79], [2.87, 5.54, 13.63], [10.52, 2.52, 2.89], [11.79, 7.39, 6.8], [10.4, 14.06, 8.74], [9.97, 8.59, 14.13], [12.85, 12.37, 10.57], [12.2, 9.28, 11.57], [13.19, 0.36, 3.25], [1.41, 3.49, 8.15], [0.95, 10.69, 12.36], [1.64, 12.22, 3.45], [14.1, 7.59, 4.98], [1.04, 8.2, 0.4], [4.1, 10.88, 6.15], [2.96, 13.59, 7.89], [8.71, 1.44, 9.64], [3.42, 1.21, 9.54], [11.05, 10.42, 8.56], [12.35, 4.73, 9.02], [1.64, 6.24, 2.43], [9.53, 1.77, 6.16], [5.21, 6.06, 13.19], [12.04, 8.56, 2.75], [3.74, 4.57, 10.41], [6.53, 13.45, 10.82], [12.24, 4.26, 11.99], [1.45, 1.1, 5.4], [12.74, 2.17, 0.41], [9.53, 2.95, 13.74]], "S": [[0.4, 12.78, 11.86], [13.89, 9.47, 3.89], [2.29, 11.85, 9.14], [4.91, 2.89, 9.47], [10.22, 3.48, 4.87], [14.03, 0.54, 1.14], [10.98, 1.27, 13.58], [12.25, 3.62, 2.02], [13.08, 11.31, 8.59], [11.33, 3.18, 10.25], [6.87, 0.21, 8.91], [10.94, 0.35, 3.07], [0.93, 13.94, 7.06], [10.56, 4.93, 13.32], [8.72, 2.98, 1.61], [0.31, 10.28, 0.22], [10.55, 9.27, 6.68], [5.21, 6.17, 10.93], [1.47, 6.05, 4.63], [4.7, 12.99, 6.69], [11.5, 11.32, 12.06], [12.05, 6.62, 4.68], [13.95, 7.83, 7.22], [8.83, 2.94, 7.92], [3.14, 10.38, 12.32], [1.34, 2.01, 9.83], [12.12, 0.12, 10.2], [5.85, 11.37, 10.3], [2.07, 10.76, 5.39], [7.87, 0.63, 5.19], [2.37, 4.45, 1.33], [13.9, 6.76, 1.49], [2.38, 5.4, 8.84], [0.09, 9.21, 10.95], [8.3, 8.45, 3.0], [11.89, 7.85, 13.21], [13.61, 3.94, 7.37], [10.72, 5.81, 7.92], [2.66, 0.12, 3.88], [1.47, 7.08, 12.78], [11.15, 0.32, 6.69], [13.58, 12.65, 4.12], [9.48, 11.95, 8.8], [13.89, 3.28, 13.11], [2.62, 3.84, 12.18], [13.88, 2.05, 4.54], [2.79, 8.06, 1.79], [10.89, 8.63, 9.91], [13.3, 5.8, 10.74], [2.6, 2.82, 6.38]], "Te": [[9.9, 10.19, 3.63], [6.01, 2.1, 5.74], [9.46, 6.77, 1.7], [5.9, 5.47, 3.12], [4.36, 9.14, 8.1], [4.64, 11.34, 2.44], [5.95, 8.38, 14.05], [6.96, 11.92, 14.23], [7.55, 2.84, 12.03], [6.09, 10.31, 4.56], [4.08, 0.03, 11.86], [10.8, 10.84, 1.08], [8.06, 8.85, 12.37], [8.47, 13.38, 12.5], [4.96, 2.83, 3.37], [7.05, 8.93, 7.68], [4.91, 6.18, 5.58], [7.09, 6.18, 7.17], [6.05, 3.87, 14.22], [5.78, 13.73, 1.79]]}}, "density": {"method": "The volume that VASP's r²SCAN+rVV10 gave after the learned potential's quench.", "known_error": "It was about 4% under the measured density in 32 chalcogenide glasses and films.", "g_per_cm3": 3.64}, "thermal_conductivity": {"method": "Calculated by the harmonic theory of Allen and Feldman, in r²SCAN+rVV10 without spin, by our plane-wave PAW DFT code. That relaxed the cell's atoms again at its volume, to 0.003 eV/Å, and found its force constants by perturbation theory, at 300 eV and Γ. They were interpolated to 4×4×4 wavevectors, with the long-ranged forces of the Born charges. A mode's diffusivity sums its couplings to the others by the heat flux, and we gave that sum's delta function a Gaussian's standard deviation of 0.52 meV, which is four spacings of the lower half of the modes. The modes have Bose–Einstein statistics, and the structure is frozen at every temperature. Anharmonicity, the long free paths of sound waves, any electrons' heat and a film's interfaces are left out.", "known_error": "It usually reads low, and it failed its check on changes. For about 35 chalcogenide glasses and films at room temperature, it gave a median of about 0.75 of the measured value, and 0.6 to 1.15 for eight in ten. Most bulk selenides read about 0.7, as did Ge₂Sb₂Te₅, the best-measured film, while one laboratory's films and two Te-rich glasses mostly read high. It followed the changes among bulk Ge–Ga–Se glasses, but among like tellurides it did worse than assuming none. Other temperatures are unchecked, and many such glasses soften or crystallise below 600 K.", "at_300_k_w_per_m_k": 0.165, "along_x_y_and_z_at_300_k_w_per_m_k": [0.143, 0.148, 0.203], "by_temperature_w_per_m_k": {"100 K": 0.137, "150 K": 0.151, "200 K": 0.158, "250 K": 0.162, "300 K": 0.165, "400 K": 0.167, "500 K": 0.169, "600 K": 0.17}}, "dielectric_response": {"method": "Perturbation theory in r²SCAN+rVV10 by our DFT code, on one shifted k-point, with the ions' part from the harmonic modes at Γ. One soft mode can dominate that part in a cell.", "known_error": "These weren't checked against measurements, and defect levels in a quenched cell's gap can inflate them. In 99 chalcogenide cells the electronic constant was a median 6% above that of a method in VASP, and the static one 9%.", "electronic_dielectric_constant": 6.6, "static_dielectric_constant": 9.86, "mean_born_charges_e": {"Ge": 2.54, "S": -1.48, "Te": -0.11}}, "run_times": ["r²SCAN+rVV10 relaxation, perturbation theory with a field and Allen–Feldman sums in our DFT code (100 atoms): 743 s on 16 vCPUs (AMD EPYC)."]}